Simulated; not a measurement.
{"formula": "SrCaPt2Zn2", "space_group": "P-3m1", "property": "orbital make-up of the electronic states", "method": {"name": "r²SCAN, with Löwdin's projections of the states", "program": "our DFT code", "known_error": "In our tests on 61 crystals, our DFT code and VASP agreed within 0.05 eV on a centre and 1 point on a share nine times in ten, but another choice of orbitals often changes a share by 10 to 60% of itself, and typically moves a centre by 0.1 eV, or by 0.3 for an early metal's d and 0.7 for a metal's p."}, "notes": ["Our DFT code projects the states on free atoms' orbitals, made orthogonal by Löwdin's method, and our own script averages over energy, so counts and shares are approximate.", "A shell's centre is the mean energy of the middle 80% of its filled states, over all its element's atoms, and its marks are the means around their 10% and 90% points. Its count includes its share of the bonds, so a formally empty shell has one too.", "In our tests against measurement (in arXiv:1505.05245 and arXiv:2007.11150), r²SCAN put the d states of Zn and Cd 1.6 to 3.2 eV too high.", "Energies are from the Fermi level, and states are counted down to −12 eV, or −17 for Zn 3d. A shell may have gaps between its marks, so its centre is a mean and needn't be a level. Weight in a distant band can pull a mark far out, and the centre too.", "Densities of states are of both spins, and are converged to about 5%, except beside narrow peaks and in dips. Those at the Fermi level are averaged over about 0.1 eV, so beside a steep edge they take in its tail.", "The empty d shells of Sr and Ca are projected on for the shares, and not for the counts.", "The d shells of Sr and Ca are wide enough to take in part of the neighbours' states, so their weight at the Fermi level can be too high.", "These states are calculated without spin–orbit coupling, which would split Pt 5d."], "caution": "Some of these results are doubtful; see the notes after them.", "structure": {"cell": {"a": 4.36, "c": 8.015}, "sites": [["Sr", "1a", 0, 0, 0], ["Ca", "1b", 0, 0, 0.5], ["Pt", "2d", "1/3", "2/3", 0.2707], ["Zn", "2d", "1/3", "2/3", 0.7251]], "relaxed_in": "r²SCAN", "starting_structure": "a calculated one from the Alexandria database"}, "values": {"filled_shells": {"Pt 5d": {"electrons_per_atom": 9.5, "centre_eV": -3.01, "lower_mark_eV": -4.3, "upper_mark_eV": -2.3}, "Zn 3d": {"electrons_per_atom": 10.0, "centre_eV": -7.44, "lower_mark_eV": -7.6, "upper_mark_eV": -7.2}}, "states_at_the_fermi_level_per_eV_per_atom": 0.35, "mean_states_per_eV_per_atom_in_ranges_from_the_fermi_level": {"−1.5 to 0 eV": 0.27, "−0.3 to 0 eV": 0.3, "0 to 0.3 eV": 0.39, "0 to 1.5 eV": 0.54}, "shares_at_the_fermi_level_percent": {"Sr 4d": 16, "Pt 5d": 14, "Ca 3d": 12, "Zn 3d": 1, "the rest": 58}, "states_at_the_fermi_level_per_eV_per_atom_of_its_element": {"Sr 4d": 0.33, "Ca 3d": 0.25, "Pt 5d": 0.15, "Zn 3d": 0.007}}, "ground_state": {"method": "r²SCAN", "program": "our DFT code", "energy_above_hull_meV_per_atom": 26, "magnetic_order": "none"}, "notes_on_the_results": {"notes": ["Within 1.5 eV of the Fermi level the density of states, per eV and atom and averaged over about 0.1 eV, is highest (0.68) at +1.20 eV. Within 1.5 eV of the Fermi level it is lowest (0.21) at −0.50 eV.", "The rest of the states lies in shells that aren't named, such as most elements' outer s, or in no orbital, as between the atoms. At the Fermi level it is so large that the named shells are a poor description. Most metals' empty p shells aren't projected on, so their neighbours' counts and shares take in part of that weight."]}, "run_times": {"this_property": ["Our DFT code, r²SCAN single point with density of states, 2 runs (6 atoms, 500 k-points, 2,312-point k-mesh for the density of states): 11 to 12 s each on 16 vCPUs (AMD EPYC).", "Of these, the runs added for the analysis of the shells (methods run: r²SCAN) used 3.2 vCPU-minutes.", "Of these, the runs added for the analysis of the Fermi level (methods run: r²SCAN) used 2.9 vCPU-minutes.", "A calculation may also rest on runs that weren't added for it."]}}